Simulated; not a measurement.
{"formula": "Fe4Rh5Ir4", "space_group": "I4/m", "property": "relaxed structure and formation energy", "method": {"name": "r²SCAN", "program": "dft", "known_error": "On magnetic metals in our tests, it missed measured formation enthalpies by 0.08 eV per atom and volumes by 2% on average. Its competing phases and elements may have used any of our builds. Put on one zero, their energies agreed within 0.13 meV per atom in nine of ten, but about one magnetic run in fifty ended in another state."}, "notes": ["A learned potential took the relaxation's first steps, and DFT finished it. No distortion of lower symmetry was looked for, except any that an order of spins or orbitals brings, so the crystal may be unstable against one.", "The values with spin–orbit coupling rest on a further run, with no atom moved and the spins started along c. All the others leave it out.", "The hull is built from a list of measured and predicted phases of these elements, in the same method. Most of those were relaxed by a learned potential and then loosely by DFT, which in a few left the potential's cell as it was.", "In our tests the cohesive energies of 22 transition metals missed by 0.4 eV per atom on average, and a compound carries its elements' errors in proportion.", "The states at the Fermi level are averaged over about 0.1 eV.", "A label such as Rh1 counts that element's sites, in the structure's order.", "The formation energy is relative to ferromagnetic bcc Fe, fcc Rh and fcc Ir.", "Our list of phases has no other structure of this formula, so none was compared.", "r²SCAN puts the magnetic metals Cr, Fe and Co too low in energy beside many of their compounds, so one that has been made can seem unstable, most of all where that element is among its competing phases. In our tests, the formation energies of CoSb, Co₂P, Zr₂Co, HfCo₂, FeGe, FeSi and Cr₃Si lay about 0.1 to 0.2 eV per atom above measured ones, but those of Pt's alloys with Cr or Fe (CrPt₃, FePt, FePt₃ and Fe₃Pt) lay about as far below.", "r²SCAN can give a metal moments that are too large, or that the real one lacks, and can choose the wrong order."], "caution": "Some of these results are doubtful; see the notes after them.", "structure": {"cell": {"a": 9.592, "c": 3.826}, "sites": [["Fe", "8h", 0.1464, 0.2274, 0], ["Rh", "2a", 0, 0, 0], ["Rh", "8h", 0.3085, 0.4537, 0], ["Ir", "8h", 0.0834, 0.6139, 0]], "relaxed_in": "r²SCAN", "before_relaxation": {"source": "a calculated one from the Alexandria database", "space_group": "I4/m", "cell": {"a": 9.648, "c": 3.834}, "sites": [["Fe", "8h", 0.1516, 0.2286, 0], ["Rh", "2a", 0, 0, 0], ["Rh", "8h", 0.3073, 0.4577, 0], ["Ir", "8h", 0.0803, 0.6166, 0]]}}, "values": {"formation_energy_eV_per_atom": -0.091, "energy_above_hull_meV_per_atom": 63, "cohesive_energy_eV_per_atom": 5.81, "band_gap_eV": 0.0, "states_at_fermi_level_per_eV_per_atom": 0.91, "unenhanced_sommerfeld_coefficient_mJ_per_K2_per_mol_of_atoms": 2.14, "density_g_per_cm3": 14.22, "volume_Å3_per_atom": 13.54, "magnetic_order": "antiferromagnetic", "kind_of_order_is_decided_in_this_method": true, "net_moment_μB_per_formula_unit": 0.0, "formation_energy_with_spin_orbit_eV_per_atom": -0.094, "band_gap_with_spin_orbit_eV": 0.0, "states_at_fermi_level_with_spin_orbit_per_eV_per_atom": 0.9, "dimensions_of_bonding": 3, "is_polar": false, "nearest_neighbours_Å": {"Fe–Rh": 2.59, "Rh–Ir": 2.65}, "neighbours": {"Fe": "6 Rh at 2.59 to 2.68 Å, 4 Ir (2 at 2.66 and 2 at 2.68 Å) and 2 Fe at 2.79 Å [cuboctahedron]", "Rh1": "4 Fe at 2.59 Å and 8 Rh at 2.69 Å [cuboctahedron]", "Rh2": "5 Fe (2 at 2.62, 1 at 2.67 and 2 at 2.68 Å), 3 Ir (1 at 2.65 and 2 at 2.70 Å) and 4 Rh (2 at 2.67 and 2 at 2.69 Å) [cuboctahedron]", "Ir": "3 Rh (1 at 2.65 and 2 at 2.70 Å), 4 Fe (2 at 2.66 and 2 at 2.68 Å) and 5 Ir at 2.71 Å [cuboctahedron]"}, "lowest_mixture_of_other_formulas": [{"formula": "FeRh", "space_group": "Pm-3m", "share_of_atoms": 0.581, "formation_energy_eV_per_atom": -0.235, "structure_is_from": "the Materials Project"}, {"formula": "RhIr2", "space_group": "Immm", "share_of_atoms": 0.282, "formation_energy_eV_per_atom": -0.027, "structure_is_from": "Alexandria"}, {"formula": "FeIr7", "space_group": "Fm-3m", "share_of_atoms": 0.137, "formation_energy_eV_per_atom": -0.071, "structure_is_from": "Alexandria"}], "energy_above_that_mixture_meV_per_atom": 63}, "notes_on_the_results": {"notes": ["In its magnetic order, a distortion strains the crystal by up to 0.2%, which is averaged out in the structure that is given."]}, "run_times": {"relaxation_and_ground_state": ["The learned potential PET-OMat, first guess at the structure, which DFT may not use (13 atoms): 6 s on 4 vCPUs (AMD EPYC).", "r²SCAN single point, 2 runs (13 atoms): 11 s (48 k-points, spin-polarised) and 13 s (320 k-points, light settings) on 4 vCPUs (AMD EPYC).", "r²SCAN single point, 15 runs (spin-polarised): from 12 s (13 atoms, 320 k-points, light settings) to 87 s (26 atoms, 252 k-points) on 16 vCPUs (Intel Xeon), summing to 8.4 min.", "r²SCAN relaxation, 2 runs (spin-polarised, 5 steps): 28 s (13 atoms, 320 k-points) and 86 s (26 atoms, 108 k-points) on 16 vCPUs (Intel Xeon).", "r²SCAN single point with band energies (26 atoms, 252 k-points, bands at 205 k-points, spin-polarised): 2.6 min on 16 vCPUs (Intel Xeon).", "r²SCAN single point with density of states (26 atoms, 72 k-points, 576-point k-mesh for the density of states, spin-polarised): 2.3 min on 16 vCPUs (Intel Xeon).", "r²SCAN+SOC single point with density of states (26 atoms, 72 k-points, 576-point k-mesh for the density of states): 9.1 min on 16 vCPUs (Intel Xeon).", "Together these used 6.5 vCPU-hours."]}}